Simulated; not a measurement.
{"formula": "Ba2ZnGe2O7", "space_group": "P-42_1m", "property": "point defect", "of": {"defect": "interstitial H"}, "method": {"name": "HSE06 supercell at one k-point, with the atoms held where r²SCAN left them after a search in PBEsol, and corrected for its size", "program": "VASP 6.6.1, with our DFT code for the band gap and the permittivities, and pydefect 0.10.1 for the correction", "known_error": "Hydrogen's levels were 0.09 eV from measured ones on average in eight semiconductors, though in wide gaps it came out deep where a shallow state is also seen."}, "notes": ["Charges from +1 to −1 were calculated, in a supercell of 48 atoms whose images lie 10.1 Å apart. There, at one mean-value k-point, away from Γ, VASP relaxed twelve defect structures with PBEsol, and then, with r²SCAN, the best at each charge that the defect held. A relaxation stops, often at its first step in the second functional, once it is predicted to gain under 4 meV more in the first or 8 meV in the second, and that gain is counted. One that runs out of steps may have up to 50 meV left. The size correction (after Kumagai and Oba) uses a static permittivity of 7.9 to 9.5 by axis.", "Only its likeliest places were calculated, so a lower one may have been missed. Only the nearest neighbours are listed, so longer bonds may be left out.", "The remaining notes are on the crystal's structure and ground state.", "The gap in r²SCAN is typically 20 to 30% too narrow, by our tests."], "caution": "Some of these results are doubtful; see the notes after them.", "values": {"host_band_gap_eV": 5.04, "stable_charges": null, "transition_levels": [{"charges": "+1/-1", "above_valence_band_eV": null, "below_conduction_band_eV": null}]}, "structure": {"cell": {"a": 8.364, "c": 5.574}, "sites": [["Ba", "4e", 0.1652, 0.6652, 0.4924], ["Zn", "2a", 0, 0, 0], ["Ge", "4e", 0.3587, 0.8587, 0.0387], ["O", "2c", 0, 0.5, 0.8421], ["O", "4e", 0.3614, 0.8614, 0.7295], ["O", "8f", 0.0798, 0.183, 0.8134]], "relaxed_in": "r²SCAN", "starting_structure": "a calculated one from the Materials Project"}, "ground_state": {"method": "r²SCAN", "program": "our DFT code", "energy_above_hull_meV_per_atom": 0, "magnetic_order": "none"}, "notes_on_the_results": {"notes": ["VASP then ran HSE06 on four of the defect's structures and on the perfect cell, with the atoms held. Those are the states that were stable in r²SCAN or might become so, and the hybrid hasn't tested any other charge. The valence-band top is the perfect cell's highest level, moved by r²SCAN's step from its k-point to the true top, and the gap of 5.0 eV is HSE06's by our DFT code.", "As the Fermi level rises through the gap, the defect's charge seems to go from +1 to −1. (+1/−1) isn't settled: at a charge of 0, the study in r²SCAN, with self-interaction taken out, traps its electron, and the hybrid binds it less than that study does, and by under 0.6 eV if at all, on a structure from that study. Whatever that state's energy, the charges +1 and −1 cross 3.74 eV above the valence-band top and 1.30 eV below the conduction-band bottom, so the donor level is at least that deep. The charge of −1 may not be stable at all, since the state at a charge of 0 may lie lower.", "Counting from the valence-band top, the study from r²SCAN's energies, in the same gap, has (+1/−1) at 3.59 eV.", "At a charge of +1, it has 1 O at 1.02 Å. At a charge of −1, it has 1 Ge at 1.64 Å.", "These further numbers aren't settled. A state at a charge of 0 isn't counted, since a carrier is bound less than in r²SCAN with its self-interaction taken out. If it is counted, then by HSE06's own states, at +1, 0 and −1, the metastable (+1/0) lies 0.59 eV below the conduction-band bottom.", "HSE06 often makes so wide a gap too narrow, by a few tenths of an eV or, in the widest, by over 2 eV, so levels may lie further from one edge or both than is given, and one just inside the true gap may be missed."]}, "run_times": {"this_property": ["Our DFT code, r²SCAN single point (24 atoms, 24 k-points): 20 s on 4 vCPUs (AMD EPYC).", "Our DFT code, HSE06 single point (24 atoms, 16 k-points): 74 s on 16 vCPUs (AMD EPYC).", "Our DFT code, r²SCAN single point with band energies (24 atoms, 54 k-points, bands at 4 k-points): 30 s on 4 vCPUs (AMD EPYC).", "Our DFT code, r²SCAN DFPT Γ-point phonons, permittivity and Born charges with their ground state (24 atoms, 24 k-points, further k-points of its own for the field's response): 79 s on 16 vCPUs (AMD EPYC).", "pydefect, finite-size charge corrections, 18 runs: 2 to 3 s each on 4 vCPUs (AMD EPYC), summing to 45 s.", "Its runs, timed or not, include those on the perfect crystal, and the semilocal search for the defect's structures."]}}